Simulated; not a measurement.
{"fragment": "SiI2N(CH3)2", "formula": "SiC2H6NI2", "face": "NbSi₂(10-12)", "about": "Part of a network of reactions for the thermal atomic layer deposition of NbSi2 on itself. The slab was cut from the crystal at rev-vdW-DF2's lattice (a = 4.810, c = 6.607 Å), and is 7.6 Å thick, with its lowest 52% of atoms held and Si outermost. In rev-vdW-DF2 it had the lowest surface energy, by only 1 to 3%, of 24 endings of 6 low-index faces that aren't polar, each in its smallest cell, at chemical potentials midway between those of the film's equilibria with its two neighbouring solids. In rev-vdW-DF2's tests of this slab with Cl, CO and an adatom, a finer k-mesh than the energies' moved an energy of adsorption by up to 0.006 eV (0.5%), a wider cell (where the site was the same) by 0.01 eV (1.0%), and more held layers by 0.03 eV (2.5%), where the percentages are of those energies' mean size.", "method": "Plane-wave PAW DFT. rev-vdW-DF2 made the structures and vibrations, from starts that learned potentials proposed, and r²SCAN+rVV10, optB88-vdW and RPBE are single points on those structures. optB88-vdW is close kin to rev-vdW-DF2, so their agreement shows little, and RPBE has no dispersion, so it binds large fragments too weakly. A star marks what is adsorbed. Each fragment is alone in its cell on a clean face, where a film that grows is crowded and rough. Energies are electronic, with no zero-point energy unless they say so. The slab is Nb27Si60, with its lowest 45 atoms held, in a cell of 1.53 nm² by 25 Å, with a dipole correction. Its k-mesh is 2×2 shifted for structures and 3×3 shifted for energies, which are extrapolated from a Gaussian smearing of 0.2 eV. Each energy had a search for lower electronic states. rev-vdW-DF2's also tested for a magnet, and the other methods have spin only where it found one. Free molecules and solids were relaxed in rev-vdW-DF2 too, in cells and meshes of their own, and each method has one cutoff for them and the slab. Atoms count as bonded within 1.22 times the sum of their covalent radii plus 0.1 Å, and hollows of different stacking aren't told apart. Wavenumbers are with the slab held still, so by the reduced mass the stretch of a bond to one of its atoms is too low, by up to about half where that atom is much the lighter.", "search": "The learned potential PET-MAD relaxed 112 starts, which were made by docking it at random sites. It then tried 96 changes to the lowest. Another learned potential relaxed 144 more starts. DFT relaxed 5 of the proposed structures.", "known_errors": ["Against 9 binding energies of H, O and small molecules on Ru, Rh and Ir, derived from measurements, the mean absolute error was 0.33 eV (29% of the mean size) in rev-vdW-DF2, 0.49 (43%) in r²SCAN+rVV10, 0.33 (29%) in optB88-vdW and 0.29 (25%) in RPBE. In rev-vdW-DF2, all of them were too strong. RPBE's error is mostly that of NH₃ and two alkanes, which it binds too weakly or not at all. In rev-vdW-DF2, 7 differences between them of over 0.2 eV (0.61 on average) were 25% off, and 100% had the right sign. So rev-vdW-DF2 missed our pass mark (0.2 eV and 25%, with differences under 50% off and 85% right in sign). Trends between faces are barely tested. No measured case had a halogen, a precursor or a large ligand, or was on Mo or a compound.", "A random 75 early fragments were searched again, about three times as hard and from another seed. In rev-vdW-DF2 that found a state over 0.1 eV lower (3% of a mean formation energy) in 6 of them, by at most 0.8 eV. The larger ones among them had had about 50 to 65 starts on PET-MAD, where later ones have 112."], "first_starts_that_became_something_else_on_PET-MAD": {"SiIN(CH3)2* + I*": 36, "SiN(CH3)2* + 2 I*": 8, "N(CH3)2* + 2 I* + Si*": 1}, "formation_energy_eV": {"reaction": "2 CH4(g) + NH3(g) + SiH4(g) + 2 HI(g) → SiI2N(CH3)2* + 5.5 H2(g)", "rev-vdW-DF2": -1.79, "r²SCAN+rVV10": -1.59, "optB88-vdW": -1.82, "RPBE": 0.44, "range": "2.26 eV, 160% of their mean size (0.23 eV without RPBE)", "signs": "differ, but only by RPBE's"}, "in_rev-vdW-DF2": {"bonded": "N to 1 Si; Si to 1 Nb and 1 Si; I to 1 Nb", "bonds_to_the_slab_Å": {"N5–Si(s)": [2.01], "Si10–Nb(s)": [2.54], "Si10–Si(s)": [2.77], "I11–Nb(s)": [3.15]}, "own_bonds_Å": {"C1–N5": 1.48, "N5–C6": 1.49, "N5–Si10": 1.9, "Si10–I11": 2.63, "Si10–I12": 2.52}, "bader_charge_e": -0.57, "bader_charges_e": {"C1": 0.28, "N5": -1.49, "C6": 0.26, "Si10": 1.06, "I11": -0.4, "I12": -0.46}, "work_function_eV": {"clean": 4.98, "with_it": 4.49}, "d_band_centre_of_the_bonded_atoms_when_clean_eV": 0.62, "largest_move_of_a_slab_atom_Å": 0.16, "wavenumbers_cm-1": "28 33 44 64 67 99 105 153 179 199 217 236 284 326 349 370 458 519 862 999 1067 1093 1139 1201 1381 1407 1416 1423 1441 1443 2923 2932 3000 3001 3011 3042", "poses_and_their_eV_above_it_on_the_structures_mesh": [["N to 1 Si; Si to 1 Nb and 1 Si; I to 1 Nb", 0.0], ["N to 1 Si; Si to 1 Nb and 1 Si", 0.03], ["N to 1 Si; Si to 1 Nb and 1 Si; I to 1 Nb", 0.12], ["N to 1 Si; Si to 1 Nb and 1 Si; I to 1 Nb and 1 Si", 0.12]], "structure_Å": "C1 0.00 0.00 2.82; H2 0.29 0.22 3.86; H3 -0.67 -0.88 2.80; H4 -0.53 0.86 2.39; N5 1.21 -0.30 2.02; C6 1.82 -1.57 2.52; H7 2.73 -1.80 1.95; H8 2.07 -1.46 3.58; H9 1.10 -2.39 2.38; Si10 2.56 1.00 1.68; I11 1.24 3.27 1.97; I12 3.94 1.02 3.79; Si(s) 0.89 -0.49 0.05; Nb(s) 3.24 0.74 -0.76; Nb(s) 1.81 3.64 -1.11"}, "doubts": ["Some of these results are doubtful; see the notes after them."], "notes_on_the_results": {"doubts": ["In DFT 1 of its 5 starts didn't stay whole, and the lowest of those became SiIN(CH3)2* + I*, so this minimum may be a high and short-lived one, whose energy is no guide to how strongly the face binds it."]}, "run_times": ["a search for a fragment's poses with the learned potential PET-MAD (99 atoms): 677 s on 16 vCPUs (AMD EPYC).", "relaxations with a learned potential, and not DFT (99 atoms): 27 s on one shared H100.", "rev-vdW-DF2 relaxation of a slab, 6 runs (87 to 99 atoms): 33 to 464 s each on 16 vCPUs (AMD EPYC, Intel Xeon).", "rev-vdW-DF2 single point on a slab, with a search for lower electronic states, 4 runs (87 to 99 atoms): 16 to 1,133 s each on 16 vCPUs (AMD EPYC, Intel Xeon).", "r²SCAN+rVV10 single point on a slab, with a search for lower electronic states, 2 runs (87 to 99 atoms): 89 to 168 s each on 16 vCPUs (AMD EPYC).", "optB88-vdW single point on a slab, with a search for lower electronic states, 2 runs (87 to 99 atoms): 48 to 297 s each on 16 vCPUs (AMD EPYC, Intel Xeon).", "RPBE single point on a slab, with a search for lower electronic states, 2 runs (87 to 99 atoms): 24 to 60 s each on 16 vCPUs (AMD EPYC, Intel Xeon).", "rev-vdW-DF2 force constants of an adsorbate by finite differences in the DFT code, 2 runs (99 atoms): 635 to 778 s each on 16 vCPUs (AMD EPYC, Intel Xeon)."]}